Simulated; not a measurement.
{"formula": "LaMgRu2Ge2", "space_group": "P4mm", "property": "optical response and colour of a metal", "method": {"name": "r²SCAN", "program": "dft", "known_error": "In our tests on 21 metals, its reflectance near 633 nm missed the measured one by 4 percentage points in the median, but by 19 to 28 in copper, TiN and AuAl₂, and in an earlier test by 38 in VN."}, "notes": ["The spectrum is that of independent particles, without local fields or spin–orbit coupling. The free electrons' damping isn't calculated, but taken as 0.1 eV. The transitions between bands are smeared by 0.1 eV, and their lifetimes, which would smooth peaks and dips, are left out.", "A reflectance is a flat surface's at normal incidence, and the colour is that of its mirror reflection in daylight. They and ε are means over polarisations. The film is free-standing and has that mean ε, and the sunlight is AM1.5G. The sphere is far smaller than the wavelength, and a value for a range is a mean over photon energy. The dip is the lowest clear local minimum from 390 to 750 nm, and its place is only rough.", "r²SCAN misplaces the f levels of La, so the transitions from or to them are unreliable.", "The lowest plasmon is taken as the first energy at which ε₁ rises through zero with an ε₂ under 2, or under 5 if that zero is sharp. The strongest peak of energy loss can lie far higher."], "values": {"unscreened_plasma_energy_of_free_electrons_eV": 2.87, "least_unscreened_plasma_energy_over_polarisations_eV": 2.5, "polarisation_of_plasmon_and_onset": "across c", "lowest_plasmon_eV": 0.63, "interband_onset_eV": null, "width_of_clear_window_above_plasmon_eV": 0.12, "reflectance_percent": {"450 nm": 46, "550 nm": 49, "633 nm": 47, "650 nm": 47}, "permittivity_at_633_nm": {"ε1": 9.5, "ε2": 18}, "dip_in_reflectance": {"wavelength_nm": 630, "reflectance_percent": 47}, "interband_ε2": {"0.5 eV": 1.4, "0.75 eV": 0.87, "1 eV": 12, "1.25 eV": 19, "1.5 eV": 23, "2 eV": 18, "3 eV": 11, "5 eV": 11}, "colour_CIELAB": {"L*": 75, "a*": -4, "b*": 3, "C*": 4}, "sunlight_absorbed_by_an_opaque_piece_percent": 52, "daylight_through_a_10_nm_film_percent": 22, "width_of_hyperbolic_range_eV": 0.0, "absorption_of_a_small_sphere_in_water_um2_per_um3": {"400 to 700 nm": 14, "700 to 1350 nm": 3.4}, "mean_interband_ε2_from_800_to_2500_nm": 11}, "structure": {"cell": {"a": 4.303, "c": 6.468}, "sites": [["La", "1a", 0, 0, 0], ["Mg", "1b", 0.5, 0.5, 0.3731], ["Ru", "2c", 0.5, 0, 0.6583], ["Ge", "1a", 0, 0, 0.4784], ["Ge", "1b", 0.5, 0.5, 0.8591]], "relaxed_in": "r²SCAN", "starting_structure": "a calculated one from the Open Quantum Materials Database"}, "ground_state": {"method": "r²SCAN", "program": "dft", "energy_above_hull_meV_per_atom": 47, "magnetic_order": "none"}, "notes_on_the_results": {"notes": ["The free electrons' plasma energy is 2.87 eV (3.0 across c and 2.5 along c). The plasmon is given for light polarised across c, where the crystal conducts best. With the transitions between bands, the lowest plasmon lies at 0.63 eV, where that polarisation's ε₁ rises through zero and ε₂, with the free electrons' part, is 4.1. With such a loss a zero counts only if its width is under a fifth of its energy, and this one's width is 0.09 eV, which depends on the assumed damping. By axis, the lowest plasmons are: 0.63 eV across c and none under 8 eV (a zero at 0.53 eV is too damped) along c.", "Up to 8 eV, the mean ε₂ of the transitions between bands has a local peak of 23 at 1.6 eV. For light polarised across c, the ε₂ of the transitions between bands is already over 1 at 0.3 eV, the lowest energy that is looked at, so no onset is given. But it falls under 1 higher up. Counting only energies below 5 eV, it stays there longest from 0.51 eV, and that stretch ends at 0.75 eV. It stays under 1 from the plasmon up to 0.75 eV, which is a clear window of 0.12 eV.", "At 633 nm, depending on the polarisation, it reflects 49% across c and 42% along c, a contrast of 7 points.", "Between 0.5 and 5 eV, a small sphere of it in water absorbs with its most prominent peak at 0.60 eV, where its cross-section for each volume is 9.7 μm² per μm³ and ε is −3.1 + 4.7i for the polarisation that absorbs most. By 5 eV that cross-section has risen further, to 48. The sphere's plasmon needs ε₁ near −3.5 and a small ε₂.", "From 3.77 eV to 4.10 eV, ε₁ is negative for one polarisation and positive for another, and that is the widest of several such stretches. But to count as hyperbolic it has to be larger in size than ε₂ in both, and no such range is 0.05 eV wide. Within that stretch it comes nearest at 3.96 eV, where ε is −1.0 + 11i across c and 5.6 + 12i along c."]}, "run_times": {"this_property": ["r²SCAN single point with independent-particle optics (6 atoms, 490 k-points, 245-point k-mesh for the optics, 99 bands, k·p interpolation between the k-points): 55 s on 4 vCPUs (AMD EPYC)."]}}